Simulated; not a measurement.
{"material": "amorphous SiO₂/largely crystalline HfO₂ with an oxide layer of 50% W and 50% Zr", "family": "dipole layers between amorphous silica and largely crystalline hafnia", "design": {"dopant": "W", "codopant": "Zr", "share": 50}, "added_cations_1e14_per_cm2": {"W": 3.63, "Zr": 3.63}, "method": "Learned potentials made this structure. NEP89 quenched the two films, and PET-MAD relaxed them, and then, with every mass set to 25 u, melted the middle of the stack at 5000 K, held it at 3200 K for 4.5 ps, cooled it to 1400 K in 9 ps and then to 100 K, and relaxed it. r²SCAN at 500 eV (PAW, Γ point, dipole correction) then relaxed it for up to 12 steps, towards 0.12 eV/Å. Atoms tagged 0 stayed where the potentials put them, and those tagged 2 moved as one body. The undoped stacks' and crystalline oxides' values were calculated beforehand in the DFT code, with the same PAW files. A threshold shift is the vacuum step of a blank, which is the same stack with a layer of HfO₂, less this stack's.", "check_against_measurements": "This method missed its check: for six elements, differences between mean shifts were 0.32 V off, where 0.25 was allowed and predicting no change gives 0.44. That supports a large change's direction, and not its size. The other quantities are unchecked. No measured shift was compared for W. No measured shift was compared for Zr.", "limits": "There is no silicon channel, gate metal or fixed charge, and the layer was put at the interface by hand. The potentials have no explicit long-range electrostatics. PET-MAD's energies favour large dipoles more than r²SCAN's do, so it probably exaggerates differences between layers. The slab's free faces can set its gap. The melt's height is fixed by an assumed volume for each oxide, which the added thickness mostly repeats.", "note": "This is one small glass. Its step scatters from glass to glass by 0.6 to 1.2 V, depending on the layer, so only the mean of many is a prediction. A state's shares are as the DFT code divides it among the atoms, and another division would give other shares.", "zero_of_the_shifts": "The blank only adds HfO₂ to HfO₂, which should shift nothing, yet its vacuum step lies 0.26 ± 0.05 V from that of the stack with no layer, for an unknown cause. So the zero of these shifts is unsure by about that much, and those from the blank were mostly more negative than the measured ones. This layer's mean shift is negative from the blank and positive from the stack with no layer, so the calculation doesn't show which way it moves a threshold.", "threshold_shift_of_all_cells_V": {"mean": -0.053, "standard_error": 0.065, "cells": 128, "mean_from_the_stack_with_no_layer": 0.211}, "r2SCAN": {"vacuum_step_hafnia_less_silica_eV": -1.673, "slab_gap_eV": 3.334, "highest_filled_state_shares": {"O": 0.96, "Si": 0.0, "Hf": 0.04, "W": 0.0, "Zr": 0.0}, "lowest_empty_state_shares": {"O": 0.4, "Si": 0.0, "Hf": 0.03, "W": 0.53, "Zr": 0.04}, "threshold_shift_V": 0.056, "largest_force_left_eV_per_angstrom": 0.114, "dopants": {"W": {"effective_coordination_number": 4.22, "oxygen_bond_angstrom": 1.819, "share_of_its_oxygens_on_Si": 0.0, "share_of_its_oxygens_on_Hf": 0.68}, "Zr": {"effective_coordination_number": 4.96, "oxygen_bond_angstrom": 2.064, "share_of_its_oxygens_on_Si": 0.15, "share_of_its_oxygens_on_Hf": 0.6}}, "Si_O_Si_bridges": 46, "oxygens_on_one_Si": 4, "O_O_bonds": 0}, "structure_from_the_learned_potentials": {"cell_angstrom": [10.5, 10.5, 30.0], "elements": "O O O O Si O Si O O O O O Si O O Si Si Si O Si Si O O O Si O Si O O Si O O O Si O O O O O Si Si O O Si O O O O O Si Si O O O O O O Si Si O Si O O O Si Si O O Si O O Si O O Hf Hf O O O O O O O O O Hf Hf O Hf O Hf Hf Hf Hf O O Hf O Hf O O O O O O O O Hf Hf O Hf Hf Hf O O O Hf O O O O O O Hf O Hf O O O O O O Hf Hf O O O Hf O O O O Hf Hf O W O O O O O Zr O O O O Zr O W O O W W O O Zr O O O O Zr O", "tags": "1011000011011110101110010000111011011111000100010111010000001110010100101121121211222112121112222122121112122222112222212112111112122121111222121111111111111111111111111111", "positions_angstrom": [[4.289, 8.376, 10.054], [8.443, 6.073, 7.783], [6.184, 5.324, 12.447], [5.17, 9.902, 11.884], [9.724, 2.888, 8.264], [2.887, 0.908, 7.969], [4.263, 3.494, 6.937], [10.034, 6.24, 5.773], [0.81, 9.242, 10.068], [0.257, 1.593, 14.286], [4.219, 4.968, 6.27], [10.258, 6.486, 10.065], [3.629, 1.783, 9.206], [4.734, 5.792, 10.281], [1.643, 4.467, 10.412], [7.697, 0.242, 5.794], [0.496, 1.768, 12.73], [8.454, 5.959, 6.15], [7.086, 1.22, 11.239], [2.492, 3.554, 11.446], [4.707, 5.678, 11.898], [3.634, 6.554, 8.132], [2.22, 6.694, 5.967], [9.494, 1.923, 12.133], [1.938, 1.7, 6.882], [7.77, 4.581, 5.56], [6.352, 8.117, 6.054], [4.83, 7.526, 5.909], [7.863, 5.795, 10.268], [5.947, 0.216, 10.691], [7.833, 3.626, 11.405], [3.028, 2.708, 6.181], [8.92, 8.78, 8.909], [9.108, 5.693, 9.22], [8.655, 2.882, 7.077], [9.047, 2.048, 9.521], [4.41, 7.213, 12.436], [3.657, 4.459, 12.184], [1.138, 0.56, 11.908], [8.376, 2.177, 11.017], [7.491, 9.409, 8.437], [9.236, 10.458, 5.35], [0.541, 7.594, 7.868], [1.134, 9.488, 11.65], [6.641, 9.567, 5.322], [3.904, 3.24, 8.529], [10.012, 4.357, 8.899], [6.748, 9.658, 9.807], [6.643, 8.289, 7.636], [3.754, 6.91, 9.646], [7.667, 5.173, 11.769], [2.638, 9.056, 12.06], [7.672, 0.173, 7.428], [0.043, 8.76, 12.602], [0.144, 10.117, 7.635], [0.609, 8.67, 5.467], [5.844, 3.1, 6.766], [0.024, 8.908, 8.716], [0.727, 7.261, 6.267], [7.322, 1.73, 5.242], [1.115, 5.947, 10.788], [2.942, 2.234, 10.604], [2.29, 6.918, 10.303], [1.306, 0.767, 5.71], [0.179, 10.134, 6.005], [4.136, 8.648, 11.665], [0.671, 2.4, 7.683], [8.61, 5.846, 12.904], [3.73, 6.478, 6.534], [7.495, 7.1, 5.508], [4.932, 0.964, 9.67], [7.357, 3.101, 6.148], [7.556, 5.472, 20.307], [2.277, 1.872, 20.781], [7.381, 7.114, 24.33], [1.224, 3.743, 20.634], [10.374, 0.258, 19.006], [8.529, 1.864, 24.758], [0.934, 6.054, 12.375], [8.855, 3.615, 22.945], [7.469, 1.928, 20.935], [10.186, 8.976, 20.996], [3.278, 5.36, 24.755], [0.881, 3.611, 22.752], [0.842, 8.863, 24.711], [1.152, 0.126, 20.707], [8.897, 1.83, 19.562], [8.53, 8.862, 24.758], [6.343, 3.755, 20.66], [6.129, 3.616, 22.745], [3.589, 8.848, 19.37], [9.042, 2.098, 15.138], [1.087, 7.04, 20.593], [7.381, 3.614, 24.331], [3.284, 8.868, 24.754], [6.088, 8.865, 24.699], [4.72, 8.866, 23.225], [0.73, 5.359, 17.769], [9.972, 8.864, 23.236], [3.283, 1.864, 24.754], [8.567, 5.607, 17.094], [3.6, 3.614, 22.937], [7.226, 7.684, 18.678], [2.226, 5.426, 20.609], [2.242, 8.872, 20.919], [3.605, 7.115, 22.945], [2.33, 3.295, 18.705], [4.72, 1.866, 23.224], [7.384, 0.113, 24.331], [0.839, 1.866, 24.713], [9.972, 1.865, 23.237], [2.134, 3.613, 24.335], [6.342, 0.08, 20.679], [10.186, 1.714, 21.126], [8.853, 7.117, 22.94], [6.084, 5.365, 24.702], [2.134, 7.114, 24.336], [6.131, 7.113, 22.743], [0.883, 7.117, 22.751], [5.153, 5.362, 21.153], [3.604, 0.117, 22.938], [10.234, 5.29, 21.039], [7.569, 1.936, 16.756], [2.138, 0.114, 24.336], [2.346, 0.079, 18.868], [6.218, 7.083, 20.6], [4.883, 7.221, 19.026], [10.207, 3.439, 19.203], [4.961, 1.912, 21.053], [0.836, 5.368, 24.703], [8.251, 3.862, 14.67], [8.526, 5.367, 24.754], [4.717, 5.364, 23.227], [0.576, 7.362, 17.228], [6.088, 1.867, 24.698], [4.927, 8.798, 21.072], [8.142, 0.402, 14.511], [9.099, 5.162, 18.998], [9.547, 8.691, 17.391], [8.856, 0.114, 22.945], [0.882, 0.113, 22.756], [6.131, 0.113, 22.745], [8.854, 8.881, 19.407], [9.968, 5.367, 23.23], [7.646, 3.409, 18.838], [6.207, 2.916, 17.388], [4.205, 8.765, 17.27], [9.862, 0.508, 16.469], [4.884, 0.047, 19.274], [5.942, 6.751, 16.104], [1.807, 1.62, 16.791], [10.189, 7.05, 13.523], [2.421, 4.219, 15.887], [8.422, 7.601, 14.831], [9.953, 7.045, 19.214], [6.102, 4.242, 16.255], [7.68, 5.592, 15.354], [7.798, 0.139, 19.154], [5.786, 7.95, 17.382], [7.457, 8.796, 20.907], [5.185, 3.452, 19.028], [1.362, 3.742, 17.117], [0.946, 0.196, 17.328], [4.794, 1.858, 17.215], [1.538, 9.238, 16.544], [3.8, 1.836, 19.313], [1.948, 7.674, 18.73], [1.476, 3.04, 12.576], [10.288, 3.198, 16.44], [6.727, 9.358, 16.7], [8.439, 9.427, 15.695], [0.533, 6.934, 15.308]]}, "structure_after_r2SCAN": {"cell_angstrom": [10.5, 10.5, 30.0], "elements": "O O O O Si O Si O O O O O Si O O Si Si Si O Si Si O O O Si O Si O O Si O O O Si O O O O O Si Si O O Si O O O O O Si Si O O O O O O Si Si O Si O O O Si Si O O Si O O Si O O Hf Hf O O O O O O O O O Hf Hf O Hf O Hf Hf Hf Hf O O Hf O Hf O O O O O O O O Hf Hf O Hf Hf Hf O O O Hf O O O O O O Hf O Hf O O O O O O Hf Hf O O O Hf O O O O Hf Hf O W O O O O O Zr O O O O Zr O W O O W W O O Zr O O O O Zr O", "tags": "1011000011011110101110010000111011011111000100010111010000001110010100101121121211222112121112222122121112122222112222212112111112122121111222121111111111111111111111111111", "positions_angstrom": [[4.254, 8.4, 10.05], [8.443, 6.073, 7.783], [6.171, 5.343, 12.45], [5.161, 9.908, 11.88], [9.724, 2.888, 8.264], [2.887, 0.908, 7.969], [4.263, 3.494, 6.937], [10.034, 6.24, 5.773], [0.808, 9.187, 10.072], [0.192, 1.485, 14.24], [4.219, 4.968, 6.27], [10.282, 6.469, 10.054], [3.647, 1.774, 9.197], [4.759, 5.821, 10.282], [1.672, 4.42, 10.368], [7.697, 0.242, 5.794], [0.452, 1.765, 12.704], [8.454, 5.959, 6.15], [7.117, 1.16, 11.252], [2.503, 3.523, 11.432], [4.685, 5.696, 11.893], [3.634, 6.554, 8.132], [2.22, 6.694, 5.967], [9.417, 2.074, 12.195], [1.938, 1.7, 6.882], [7.77, 4.581, 5.56], [6.352, 8.117, 6.054], [4.83, 7.526, 5.909], [7.873, 5.851, 10.268], [5.952, 0.2, 10.685], [7.664, 3.599, 11.213], [3.028, 2.708, 6.181], [8.919, 8.778, 8.91], [9.115, 5.702, 9.212], [8.655, 2.882, 7.077], [9.089, 2.026, 9.534], [4.389, 7.232, 12.428], [3.655, 4.456, 12.166], [0.96, 0.542, 11.818], [8.345, 2.174, 10.988], [7.491, 9.409, 8.437], [9.236, 10.458, 5.35], [0.541, 7.594, 7.868], [1.094, 9.458, 11.655], [6.641, 9.567, 5.322], [3.904, 3.24, 8.529], [10.012, 4.357, 8.899], [6.743, 9.631, 9.809], [6.643, 8.289, 7.636], [3.757, 6.921, 9.641], [7.618, 5.118, 11.699], [2.625, 9.124, 12.062], [7.672, 0.173, 7.428], [0.066, 8.667, 12.622], [0.144, 10.117, 7.635], [0.609, 8.67, 5.467], [5.844, 3.1, 6.766], [0.024, 8.908, 8.716], [0.727, 7.261, 6.267], [7.322, 1.73, 5.242], [1.133, 5.897, 10.758], [2.974, 2.198, 10.612], [2.309, 6.89, 10.331], [1.306, 0.767, 5.71], [0.179, 10.134, 6.005], [4.109, 8.674, 11.66], [0.671, 2.4, 7.683], [8.616, 5.607, 12.87], [3.73, 6.478, 6.534], [7.495, 7.1, 5.508], [4.969, 0.973, 9.649], [7.357, 3.101, 6.148], [7.262, 5.137, 20.066], [1.992, 1.527, 20.577], [7.078, 6.762, 24.132], [0.96, 3.409, 20.458], [10.095, -0.059, 18.814], [8.226, 1.513, 24.56], [0.927, 5.938, 12.343], [8.552, 3.264, 22.747], [7.179, 1.612, 20.733], [9.896, 8.638, 20.805], [2.976, 5.009, 24.558], [0.578, 3.26, 22.554], [0.539, 8.512, 24.513], [0.873, -0.214, 20.518], [8.616, 1.497, 19.373], [8.227, 8.511, 24.56], [6.066, 3.429, 20.454], [5.827, 3.265, 22.548], [3.298, 8.501, 19.174], [8.833, 1.84, 14.876], [0.787, 6.699, 20.415], [7.078, 3.262, 24.134], [2.982, 8.516, 24.556], [5.786, 8.514, 24.501], [4.418, 8.515, 23.027], [0.423, 5.025, 17.662], [9.67, 8.513, 23.038], [2.981, 1.513, 24.556], [8.36, 5.364, 16.875], [3.297, 3.262, 22.739], [6.926, 7.382, 18.463], [1.945, 5.099, 20.462], [1.96, 8.527, 20.739], [3.302, 6.763, 22.747], [2.073, 3.004, 18.535], [4.417, 1.514, 23.027], [7.081, -0.239, 24.133], [0.537, 1.514, 24.515], [9.669, 1.514, 23.039], [1.831, 3.261, 24.137], [6.043, -0.254, 20.479], [9.887, 1.351, 20.94], [8.55, 6.766, 22.742], [5.781, 5.013, 24.504], [1.831, 6.762, 24.138], [5.828, 6.761, 22.546], [0.58, 6.765, 22.553], [4.874, 5.017, 20.951], [3.301, -0.235, 22.74], [9.947, 4.951, 20.838], [7.267, 1.599, 16.445], [1.836, -0.238, 24.139], [2.06, -0.279, 18.679], [5.924, 6.747, 20.388], [4.601, 6.895, 18.814], [9.947, 3.09, 19.046], [4.66, 1.546, 20.854], [0.533, 5.017, 24.505], [7.984, 3.591, 14.489], [8.224, 5.015, 24.557], [4.415, 5.012, 23.029], [0.271, 7.034, 17.088], [5.785, 1.515, 24.5], [4.634, 8.461, 20.873], [8.004, 0.122, 14.231], [8.836, 4.812, 18.772], [9.282, 8.42, 17.215], [8.554, -0.238, 22.748], [0.58, -0.238, 22.558], [5.829, -0.238, 22.547], [8.555, 8.541, 19.224], [9.665, 5.016, 23.033], [7.398, 3.067, 18.581], [5.954, 2.594, 17.146], [3.891, 8.393, 17.053], [9.586, 0.232, 16.267], [4.605, -0.3, 19.055], [5.726, 6.473, 15.861], [1.512, 1.323, 16.668], [10.132, 6.907, 13.452], [2.029, 3.89, 15.703], [8.302, 7.412, 14.68], [9.643, 6.718, 19.039], [5.863, 3.968, 16.078], [7.494, 5.356, 15.118], [7.518, -0.192, 18.984], [5.507, 7.653, 17.153], [7.165, 8.45, 20.723], [4.939, 3.08, 18.833], [1.032, 3.404, 16.976], [0.649, -0.125, 17.151], [4.499, 1.578, 16.991], [1.24, 8.921, 16.366], [3.526, 1.505, 19.091], [1.653, 7.326, 18.559], [1.485, 2.992, 12.556], [9.92, 2.868, 16.373], [6.413, 9.087, 16.496], [8.156, 9.217, 15.53], [0.401, 6.556, 15.204]]}, "run_times": ["melt and quench of 2 cells with the learned potential PET-MAD, 64 runs (172 atoms): 2,809 to 6,011 s each on 4 vCPUs (AMD EPYC, Intel Xeon).", "r²SCAN relaxation, 128 runs (172 atoms): 131 to 934 s each on 16 vCPUs (AMD EPYC, Intel Xeon).", "HSE06 single point, 4 runs (172 atoms): 763 to 1,164 s each on 16 vCPUs (Intel Xeon)."]}